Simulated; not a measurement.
{"material": "amorphous B₀.₇Ca₀.₃O₁.₃₅ on 4H-SiC", "family": "amorphous insulators on GaN and silicon carbide", "design": {"channel": "4H-SiC", "host": "B", "guest": "Ca", "share": 0.3, "nitrogen": 0}, "what": "one periodic stack of amorphous B₀.₇Ca₀.₃O₁.₃₅ and 4H-SiC(0001), with two interfaces", "formula": "Ca15B34C120H24O78Si120", "method": "Quenched from the melt with the learned potential PET-MAD, and partly relaxed in r²SCAN with the channel's inner planes held. The barriers use this stack's line-up, HSE06 edges for the channel, and dielectric-dependent PBE0 edges for the vibrating glass. The channel is two mirrored halves, whose backs are capped with hydrogen and face each other across a gap.", "check_against_measurements": {"summary": "Barriers for holes were compared with 18 photoemission values from three groups, mostly of simple oxides on GaN. A change of insulator within one group's values was 0.63 eV off, against 1.03 eV for predicting no change, but among the metal oxides alone it was hardly better than predicting no change. Barriers for electrons failed the same check (1.6 eV off, no better than no change), and oxynitrides, the interface's own dipole and the other properties are unchecked.", "properties": {"barrier for holes": {"bar": "missed, with an error in a change of 0.63 eV, where 0.5 was allowed and predicting no change gives 1.03", "least_change_taken_as_resolved": "0.65 eV"}}, "failed": {"barrier for electrons": "an error in a change of 1.63 eV, against a bar of 0.50 and 1.60 for predicting no change"}}, "known_limit": "Against 12 measured cases on GaN and SiC, ten of this method's conduction edges were within about 0.8 eV, as often high as low. MgO's was about 3 eV too low, and that of an oxide of Al and Ti 1.5 eV too high. So a change in the barrier for electrons between insulators was no better than predicting none.", "caveats": ["By our own rule, a cell is partly crystallised if its cations' strongest Bragg peak is over half a perfect crystal's. Glassy ones have 0.15 to 0.4 of it, and some lie between.", "The hybrid's gaps of these glasses can miss those of real films by about 2 eV either way. Silica's is 9.9 eV against a measured 8.9 (Afanas'ev and Stesmans, 2000), and MgO's barriers on GaN are 2.3 eV for holes and 0.1 for electrons, against a measured 1.2 and 2.8 (Supardan and colleagues, 2019)."], "quench_ps": 13.8, "partly_crystallised": false, "strongest_bragg_peak_of_the_cations": 0.2, "barriers_ev": {"electrons": 2.164, "holes": 2.988}, "r2scan_gap_at_one_k_point_ev": 2.494, "largest_force_left_ev_angstrom": 0.084, "structure_from_learned_potential": {"lattice_angstrom": [[9.228, 5.328, 0.0], [-9.228, 5.328, 0.0], [0.0, 0.0, 47.461]], "sites_fractional": [["Si", 0.9984, 0.496, 0.5781], ["Si", 0.1638, 0.8332, 0.5796], ["Si", 0.0038, 0.0056, 0.5796], ["Si", 0.1624, 0.3363, 0.5765], ["Si", 0.3374, 0.6769, 0.5785], ["Si", 0.3357, 0.1716, 0.576], ["Si", 0.5023, 0.5057, 0.5756], ["Si", 0.6666, 0.8288, 0.5768], ["Si", 0.5005, 0.9991, 0.5758], ["Si", 0.6593, 0.3318, 0.5773], ["Si", 0.8268, 0.6686, 0.5778], ["Si", 0.8363, 0.1704, 0.5768], ["C", 0.1654, 0.6665, 0.5656], ["C", 0.3325, 0.001, 0.5647], ["C", 0.1682, 0.1708, 0.5645], ["C", 0.3322, 0.5047, 0.5655], ["C", 0.5023, 0.8347, 0.5632], ["C", 0.4995, 0.3367, 0.5629], ["C", 0.6666, 0.6674, 0.5617], ["C", 0.8337, 0.001, 0.5654], ["C", 0.6669, 0.1686, 0.5646], ["C", 0.8312, 0.5001, 0.5663], ["C", 0.9978, 0.8347, 0.5654], ["C", 0.9986, 0.3344, 0.5624], ["Si", 0.1664, 0.6665, 0.5251], ["Si", 0.3325, 0.9996, 0.5246], ["Si", 0.1665, 0.167, 0.5245], ["Si", 0.3329, 0.5013, 0.5247], ["Si", 0.5002, 0.833, 0.524], ["Si", 0.5001, 0.334, 0.5237], ["Si", 0.6671, 0.6671, 0.5234], ["Si", 0.8336, 0.9999, 0.5249], ["Si", 0.6669, 0.1671, 0.5243], ["Si", 0.833, 0.5002, 0.5251], ["Si", 0.9994, 0.8337, 0.5252], ["Si", 0.9998, 0.3336, 0.5236], ["C", 0.1667, 0.5, 0.5112], ["C", 0.3333, 0.8333, 0.5112], ["C", 0.1667, 1.0, 0.5112], ["C", 0.3333, 0.3333, 0.5112], ["C", 0.5, 0.6667, 0.5112], ["C", 0.5, 0.1667, 0.5112], ["C", 0.6667, 0.5, 0.5112], ["C", 0.8333, 0.8333, 0.5112], ["C", 0.6667, 1.0, 0.5112], ["C", 0.8333, 0.3333, 0.5112], ["C", 0.0, 0.6667, 0.5112], ["C", 0.0, 0.1667, 0.5112], ["Si", 0.1667, 0.5, 0.4713], ["Si", 0.3333, 0.8333, 0.4713], ["Si", 0.1667, 1.0, 0.4713], ["Si", 0.3333, 0.3333, 0.4713], ["Si", 0.5, 0.6667, 0.4713], ["Si", 0.5, 0.1667, 0.4713], ["Si", 0.6667, 0.5, 0.4713], ["Si", 0.8333, 0.8333, 0.4713], ["Si", 0.6667, 1.0, 0.4713], ["Si", 0.8333, 0.3333, 0.4713], ["Si", 0.0, 0.6667, 0.4713], ["Si", 0.0, 0.1667, 0.4713], ["C", 0.1667, 0.6667, 0.458], ["C", 0.3333, 0.0, 0.458], ["C", 0.1667, 0.1667, 0.458], ["C", 0.3333, 0.5, 0.458], ["C", 0.5, 0.8333, 0.458], ["C", 0.5, 0.3333, 0.458], ["C", 0.6667, 0.6667, 0.458], ["C", 0.8333, 0.0, 0.458], ["C", 0.6667, 0.1667, 0.458], ["C", 0.8333, 0.5, 0.458], ["C", 0.0, 0.8333, 0.458], ["C", 0.0, 0.3333, 0.458], ["Si", 0.1667, 0.6667, 0.4182], ["Si", 0.3333, 0.0, 0.4182], ["Si", 0.1667, 0.1667, 0.4182], ["Si", 0.3333, 0.5, 0.4182], ["Si", 0.5, 0.8333, 0.4182], ["Si", 0.5, 0.3333, 0.4182], ["Si", 0.6667, 0.6667, 0.4182], ["Si", 0.8333, 0.0, 0.4182], ["Si", 0.6667, 0.1667, 0.4182], ["Si", 0.8333, 0.5, 0.4182], ["Si", 0.0, 0.8333, 0.4182], ["Si", 0.0, 0.3333, 0.4182], ["C", 1.0, 0.5, 0.4051], ["C", 0.1667, 0.8333, 0.4051], ["C", 0.0, 0.0, 0.4051], ["C", 0.1667, 0.3333, 0.4051], ["C", 0.3333, 0.6667, 0.4051], ["C", 0.3333, 0.1667, 0.4051], ["C", 0.5, 0.5, 0.4051], ["C", 0.6667, 0.8333, 0.4051], ["C", 0.5, 1.0, 0.4051], ["C", 0.6667, 0.3333, 0.4051], ["C", 0.8333, 0.6667, 0.4051], ["C", 0.8333, 0.1667, 0.4051], ["Si", 1.0, 0.5, 0.3652], ["Si", 0.1667, 0.8333, 0.3652], ["Si", 0.0, 0.0, 0.3652], ["Si", 0.1667, 0.3333, 0.3652], ["Si", 0.3333, 0.6667, 0.3652], ["Si", 0.3333, 0.1667, 0.3652], ["Si", 0.5, 0.5, 0.3652], ["Si", 0.6667, 0.8333, 0.3652], ["Si", 0.5, 1.0, 0.3652], ["Si", 0.6667, 0.3333, 0.3652], ["Si", 0.8333, 0.6667, 0.3652], ["Si", 0.8333, 0.1667, 0.3652], ["C", 0.1667, 0.6667, 0.3519], ["C", 0.3333, 0.0, 0.3519], ["C", 0.1667, 0.1667, 0.3519], ["C", 0.3333, 0.5, 0.3519], ["C", 0.5, 0.8333, 0.3519], ["C", 0.5, 0.3333, 0.3519], ["C", 0.6667, 0.6667, 0.3519], ["C", 0.8333, 0.0, 0.3519], ["C", 0.6667, 0.1667, 0.3519], ["C", 0.8333, 0.5, 0.3519], ["C", 0.0, 0.8333, 0.3519], ["C", 0.0, 0.3333, 0.3519], ["H", 0.1667, 0.6667, 0.3294], ["H", 0.3333, 0.0, 0.3294], ["H", 0.1667, 0.1667, 0.3294], ["H", 0.3333, 0.5, 0.3294], ["H", 0.5, 0.8333, 0.3294], ["H", 0.5, 0.3333, 0.3294], ["H", 0.6667, 0.6667, 0.3294], ["H", 0.8333, 0.0, 0.3294], ["H", 0.6667, 0.1667, 0.3294], ["H", 0.8333, 0.5, 0.3294], ["H", 0.0, 0.8333, 0.3294], ["H", 0.0, 0.3333, 0.3294], ["Si", 0.9982, 0.498, 0.0007], ["Si", 0.1696, 0.8386, 0.9986], ["Si", 0.0045, 0.0072, 0.9992], ["Si", 0.1601, 0.3415, 0.9984], ["Si", 0.3393, 0.6765, 0.9996], ["Si", 0.3286, 0.1687, 0.0016], ["Si", 0.4945, 0.4989, 0.9969], ["Si", 0.6632, 0.8365, 0.9995], ["Si", 0.5028, 0.001, 0.0016], ["Si", 0.6658, 0.3363, 0.0022], ["Si", 0.8292, 0.6606, 0.9993], ["Si", 0.8385, 0.1754, 0.9992], ["C", 0.1674, 0.6706, 0.0118], ["C", 0.3338, 0.003, 0.0133], ["C", 0.1648, 0.1734, 0.0134], ["C", 0.3315, 0.5039, 0.0117], ["C", 0.5015, 0.8359, 0.0153], ["C", 0.4969, 0.3349, 0.0132], ["C", 0.6647, 0.6674, 0.0114], ["C", 0.8344, 0.003, 0.0114], ["C", 0.6685, 0.1699, 0.0132], ["C", 0.8336, 0.5015, 0.0145], ["C", 0.9986, 0.8342, 0.011], ["C", 0.9992, 0.3358, 0.0151], ["Si", 0.1671, 0.6675, 0.0524], ["Si", 0.3332, 0.0001, 0.0531], ["Si", 0.166, 0.1685, 0.053], ["Si", 0.333, 0.5006, 0.0521], ["Si", 0.5002, 0.8332, 0.0538], ["Si", 0.4991, 0.334, 0.053], ["Si", 0.6658, 0.6665, 0.0521], ["Si", 0.8337, 0.0007, 0.0523], ["Si", 0.6675, 0.1673, 0.0531], ["Si", 0.8336, 0.5003, 0.0536], ["Si", 0.9996, 0.8332, 0.0522], ["Si", 0.0001, 0.3336, 0.0536], ["C", 0.1667, 0.5, 0.0662], ["C", 0.3333, 0.8333, 0.0662], ["C", 0.1667, 1.0, 0.0662], ["C", 0.3333, 0.3333, 0.0662], ["C", 0.5, 0.6667, 0.0662], ["C", 0.5, 0.1667, 0.0662], ["C", 0.6667, 0.5, 0.0662], ["C", 0.8333, 0.8333, 0.0662], ["C", 0.6667, 1.0, 0.0662], ["C", 0.8333, 0.3333, 0.0662], ["C", 0.0, 0.6667, 0.0662], ["C", 0.0, 0.1667, 0.0662], ["Si", 0.1667, 0.5, 0.1061], ["Si", 0.3333, 0.8333, 0.1061], ["Si", 0.1667, 1.0, 0.1061], ["Si", 0.3333, 0.3333, 0.1061], ["Si", 0.5, 0.6667, 0.1061], ["Si", 0.5, 0.1667, 0.1061], ["Si", 0.6667, 0.5, 0.1061], ["Si", 0.8333, 0.8333, 0.1061], ["Si", 0.6667, 1.0, 0.1061], ["Si", 0.8333, 0.3333, 0.1061], ["Si", 0.0, 0.6667, 0.1061], ["Si", 0.0, 0.1667, 0.1061], ["C", 0.1667, 0.6667, 0.1194], ["C", 0.3333, 0.0, 0.1194], ["C", 0.1667, 0.1667, 0.1194], ["C", 0.3333, 0.5, 0.1194], ["C", 0.5, 0.8333, 0.1194], ["C", 0.5, 0.3333, 0.1194], ["C", 0.6667, 0.6667, 0.1194], ["C", 0.8333, 0.0, 0.1194], ["C", 0.6667, 0.1667, 0.1194], ["C", 0.8333, 0.5, 0.1194], ["C", 0.0, 0.8333, 0.1194], ["C", 0.0, 0.3333, 0.1194], ["Si", 0.1667, 0.6667, 0.1592], ["Si", 0.3333, 0.0, 0.1592], ["Si", 0.1667, 0.1667, 0.1592], ["Si", 0.3333, 0.5, 0.1592], ["Si", 0.5, 0.8333, 0.1592], ["Si", 0.5, 0.3333, 0.1592], ["Si", 0.6667, 0.6667, 0.1592], ["Si", 0.8333, 0.0, 0.1592], ["Si", 0.6667, 0.1667, 0.1592], ["Si", 0.8333, 0.5, 0.1592], ["Si", 0.0, 0.8333, 0.1592], ["Si", 0.0, 0.3333, 0.1592], ["C", 1.0, 0.5, 0.1723], ["C", 0.1667, 0.8333, 0.1723], ["C", 0.0, 0.0, 0.1723], ["C", 0.1667, 0.3333, 0.1723], ["C", 0.3333, 0.6667, 0.1723], ["C", 0.3333, 0.1667, 0.1723], ["C", 0.5, 0.5, 0.1723], ["C", 0.6667, 0.8333, 0.1723], ["C", 0.5, 1.0, 0.1723], ["C", 0.6667, 0.3333, 0.1723], ["C", 0.8333, 0.6667, 0.1723], ["C", 0.8333, 0.1667, 0.1723], ["Si", 1.0, 0.5, 0.2122], ["Si", 0.1667, 0.8333, 0.2122], ["Si", 0.0, 0.0, 0.2122], ["Si", 0.1667, 0.3333, 0.2122], ["Si", 0.3333, 0.6667, 0.2122], ["Si", 0.3333, 0.1667, 0.2122], ["Si", 0.5, 0.5, 0.2122], ["Si", 0.6667, 0.8333, 0.2122], ["Si", 0.5, 1.0, 0.2122], ["Si", 0.6667, 0.3333, 0.2122], ["Si", 0.8333, 0.6667, 0.2122], ["Si", 0.8333, 0.1667, 0.2122], ["C", 0.1667, 0.6667, 0.2255], ["C", 0.3333, 0.0, 0.2255], ["C", 0.1667, 0.1667, 0.2255], ["C", 0.3333, 0.5, 0.2255], ["C", 0.5, 0.8333, 0.2255], ["C", 0.5, 0.3333, 0.2255], ["C", 0.6667, 0.6667, 0.2255], ["C", 0.8333, 0.0, 0.2255], ["C", 0.6667, 0.1667, 0.2255], ["C", 0.8333, 0.5, 0.2255], ["C", 0.0, 0.8333, 0.2255], ["C", 0.0, 0.3333, 0.2255], ["H", 0.1667, 0.6667, 0.248], ["H", 0.3333, 0.0, 0.248], ["H", 0.1667, 0.1667, 0.248], ["H", 0.3333, 0.5, 0.248], ["H", 0.5, 0.8333, 0.248], ["H", 0.5, 0.3333, 0.248], ["H", 0.6667, 0.6667, 0.248], ["H", 0.8333, 0.0, 0.248], ["H", 0.6667, 0.1667, 0.248], ["H", 0.8333, 0.5, 0.248], ["H", 0.0, 0.8333, 0.248], ["H", 0.0, 0.3333, 0.248], ["B", 0.5599, 0.6568, 0.7764], ["O", 0.1953, 0.292, 0.8889], ["O", 0.6252, 0.6406, 0.6515], ["B", 0.4345, 0.913, 0.9078], ["O", 0.1948, 0.5596, 0.8352], ["O", 0.3503, 0.0785, 0.7121], ["O", 0.0899, 0.2015, 0.7307], ["O", 0.5057, 0.9858, 0.6104], ["O", 0.4728, 0.2583, 0.6536], ["Ca", 0.1906, 0.2098, 0.646], ["O", 0.9719, 0.0749, 0.9016], ["O", 0.8473, 0.1475, 0.7411], ["B", 0.5755, 0.2793, 0.6751], ["B", 0.7555, 0.7193, 0.6659], ["B", 0.0059, 0.2501, 0.7415], ["B", 0.7344, 0.7314, 0.7377], ["O", 0.6208, 0.1375, 0.8451], ["O", 0.6229, 0.3104, 0.6119], ["O", 0.6628, 0.6329, 0.7598], ["B", 0.7799, 0.4911, 0.8986], ["B", 0.9065, 0.9855, 0.6808], ["Ca", 0.7123, 0.0799, 0.6519], ["Ca", 0.1118, 0.0083, 0.7267], ["O", 0.6266, 0.7819, 0.7909], ["O", 0.3505, 0.5281, 0.8711], ["O", 0.6669, 0.3525, 0.9677], ["Ca", 0.0089, 0.8487, 0.6401], ["O", 0.1088, 0.0054, 0.7862], ["O", 0.9893, 0.4586, 0.6125], ["O", 0.4836, 0.4864, 0.9632], ["O", 0.5389, 0.3001, 0.8282], ["O", 0.5121, 0.8609, 0.9261], ["O", 0.9945, 0.3116, 0.6519], ["B", 0.2006, 0.6972, 0.902], ["O", 0.8721, 0.8351, 0.7393], ["O", 0.1332, 0.336, 0.6109], ["O", 0.5234, 0.5268, 0.6096], ["Ca", 0.4, 0.5769, 0.9294], ["O", 0.7954, 0.8677, 0.6673], ["B", 0.5669, 0.7918, 0.7155], ["O", 0.063, 0.3862, 0.7517], ["O", 0.1987, 0.143, 0.9246], ["O", 0.0241, 0.0248, 0.6133], ["O", 0.5118, 0.9839, 0.9679], ["O", 0.1342, 0.7403, 0.9215], ["O", 0.4589, 0.4285, 0.9], ["O", 0.8492, 0.6734, 0.6709], ["B", 0.995, 0.4542, 0.9061], ["O", 0.486, 0.872, 0.6529], ["Ca", 0.8662, 0.8133, 0.7891], ["B", 0.4473, 0.8567, 0.6259], ["B", 0.1159, 0.4227, 0.6679], ["O", 0.3905, 0.286, 0.7393], ["Ca", 0.3881, 0.6403, 0.6642], ["O", 0.6943, 0.2715, 0.6685], ["O", 0.893, 0.4744, 0.8911], ["O", 0.332, 0.7872, 0.8909], ["B", 0.7852, 0.0523, 0.7195], ["O", 0.6138, 0.1807, 0.7963], ["O", 0.0361, 0.0295, 0.9643], ["O", 0.3724, 0.7154, 0.9655], ["Ca", 0.1811, 0.462, 0.7924], ["B", 0.4645, 0.279, 0.853], ["O", 0.3734, 0.3306, 0.8537], ["O", 0.1611, 0.8297, 0.6131], ["B", 0.1107, 0.1659, 0.9039], ["O", 0.8572, 0.072, 0.6939], ["Ca", 0.3775, 0.9006, 0.7306], ["B", 0.1709, 0.1082, 0.9522], ["Ca", 0.8924, 0.4901, 0.6578], ["B", 0.6005, 0.5545, 0.8953], ["B", 0.2221, 0.9835, 0.778], ["O", 0.3024, 0.1583, 0.9669], ["O", 0.6399, 0.8461, 0.9652], ["O", 0.1843, 0.2558, 0.7961], ["O", 0.7211, 0.4556, 0.9253], ["O", 0.3629, 0.7181, 0.6131], ["O", 0.1808, 0.8591, 0.9644], ["Ca", 0.4186, 0.3277, 0.7867], ["B", 0.7423, 0.4831, 0.9536], ["O", 0.6283, 0.6804, 0.9055], ["O", 0.8611, 0.1956, 0.6113], ["O", 0.1964, 0.8885, 0.7577], ["O", 0.7909, 0.37, 0.8246], ["O", 0.5461, 0.3135, 0.701], ["Ca", 0.7616, 0.9214, 0.9194], ["B", 0.5484, 0.1169, 0.8699], ["O", 0.1233, 0.5504, 0.6714], ["O", 0.64, 0.9429, 0.7213], ["O", 0.9671, 0.35, 0.9248], ["O", 0.4236, 0.7218, 0.7108], ["B", 0.4829, 0.0682, 0.7858], ["O", 0.3588, 0.1962, 0.611], ["B", 0.3371, 0.382, 0.8789], ["O", 0.6582, 0.7945, 0.6107], ["B", 0.6465, 0.6564, 0.6212], ["O", 0.0456, 0.0218, 0.6776], ["O", 0.7936, 0.6664, 0.6122], ["O", 0.4179, 0.5477, 0.7755], ["B", 0.6363, 0.2432, 0.8243], ["O", 0.4797, 0.1994, 0.8749], ["O", 0.8655, 0.2038, 0.9654], ["B", 0.2643, 0.546, 0.855], ["B", 0.8305, 0.503, 0.8201], ["Ca", 0.4599, 0.2355, 0.9275], ["O", 0.9868, 0.4712, 0.967], ["Ca", 0.7124, 0.0237, 0.7898], ["B", 0.2252, 0.8591, 0.9375], ["O", 0.8138, 0.6195, 0.9649], ["O", 0.7036, 0.529, 0.8808], ["O", 0.358, 0.0782, 0.7902], ["O", 0.3514, 0.9659, 0.9253], ["B", 0.4913, 0.2578, 0.6252], ["B", 0.9863, 0.3429, 0.9548], ["B", 0.0762, 0.1172, 0.795], ["O", 0.5438, 0.0274, 0.8903], ["B", 0.5086, 0.858, 0.9562], ["O", 0.9323, 0.0595, 0.799], ["B", 0.9961, 0.3268, 0.6216], ["B", 0.4266, 0.2228, 0.7182], ["O", 0.1311, 0.3506, 0.9642], ["Ca", 0.2913, 0.4268, 0.7273], ["O", 0.6423, 0.7184, 0.7152], ["O", 0.8711, 0.6299, 0.8131], ["O", 0.1373, 0.5507, 0.8974], ["O", 0.4887, 0.9649, 0.7715], ["O", 0.2261, 0.397, 0.6755]]}, "structure_after_r2scan": {"lattice_angstrom": [[9.228, 5.328, 0.0], [-9.228, 5.328, 0.0], [0.0, 0.0, 47.461]], "sites_fractional": [["Si", 0.9986, 0.4931, 0.5783], ["Si", 0.1646, 0.8304, 0.5794], ["Si", 0.0029, 0.0018, 0.5796], ["Si", 0.1629, 0.3334, 0.5764], ["Si", 0.3361, 0.6729, 0.5782], ["Si", 0.3361, 0.1691, 0.576], ["Si", 0.5014, 0.5029, 0.5755], ["Si", 0.6662, 0.8263, 0.5772], ["Si", 0.5003, 0.9958, 0.5763], ["Si", 0.6596, 0.3293, 0.5772], ["Si", 0.8265, 0.6656, 0.5775], ["Si", 0.8362, 0.1675, 0.5766], ["C", 0.1649, 0.6636, 0.5655], ["C", 0.3333, 0.999, 0.5649], ["C", 0.1681, 0.168, 0.5646], ["C", 0.3318, 0.5019, 0.5653], ["C", 0.502, 0.8321, 0.5634], ["C", 0.4995, 0.3348, 0.5629], ["C", 0.6661, 0.6653, 0.5618], ["C", 0.8331, 0.9982, 0.5655], ["C", 0.6666, 0.1657, 0.5648], ["C", 0.8316, 0.4978, 0.5664], ["C", 0.998, 0.8321, 0.5654], ["C", 0.9987, 0.3321, 0.5624], ["Si", 0.1661, 0.6657, 0.5251], ["Si", 0.3328, 0.9994, 0.5247], ["Si", 0.1666, 0.1665, 0.5245], ["Si", 0.3328, 0.5007, 0.5246], ["Si", 0.5004, 0.8327, 0.5241], ["Si", 0.5001, 0.3338, 0.5237], ["Si", 0.6669, 0.6668, 0.5234], ["Si", 0.8333, 0.9992, 0.5249], ["Si", 0.6667, 0.1664, 0.5244], ["Si", 0.8332, 0.4997, 0.5251], ["Si", 0.9994, 0.8331, 0.5252], ["Si", 0.9999, 0.3333, 0.5237], ["C", 0.1667, 0.5, 0.5112], ["C", 0.3333, 0.8333, 0.5112], ["C", 0.1667, 1.0, 0.5112], ["C", 0.3333, 0.3333, 0.5112], ["C", 0.5, 0.6667, 0.5112], ["C", 0.5, 0.1667, 0.5112], ["C", 0.6667, 0.5, 0.5112], ["C", 0.8333, 0.8333, 0.5112], ["C", 0.6667, 1.0, 0.5112], ["C", 0.8333, 0.3333, 0.5112], ["C", 0.0, 0.6667, 0.5112], ["C", 0.0, 0.1667, 0.5112], ["Si", 0.1667, 0.5, 0.4713], ["Si", 0.3333, 0.8333, 0.4713], ["Si", 0.1667, 1.0, 0.4713], ["Si", 0.3333, 0.3333, 0.4713], ["Si", 0.5, 0.6667, 0.4713], ["Si", 0.5, 0.1667, 0.4713], ["Si", 0.6667, 0.5, 0.4713], ["Si", 0.8333, 0.8333, 0.4713], ["Si", 0.6667, 1.0, 0.4713], ["Si", 0.8333, 0.3333, 0.4713], ["Si", 0.0, 0.6667, 0.4713], ["Si", 0.0, 0.1667, 0.4713], ["C", 0.1667, 0.6667, 0.458], ["C", 0.3333, 0.0, 0.458], ["C", 0.1667, 0.1667, 0.458], ["C", 0.3333, 0.5, 0.458], ["C", 0.5, 0.8333, 0.458], ["C", 0.5, 0.3333, 0.458], ["C", 0.6667, 0.6667, 0.458], ["C", 0.8333, 0.0, 0.458], ["C", 0.6667, 0.1667, 0.458], ["C", 0.8333, 0.5, 0.458], ["C", 0.0, 0.8333, 0.458], ["C", 0.0, 0.3333, 0.458], ["Si", 0.1667, 0.6667, 0.4182], ["Si", 0.3333, 0.0, 0.4182], ["Si", 0.1667, 0.1667, 0.4182], ["Si", 0.3333, 0.5, 0.4182], ["Si", 0.5, 0.8333, 0.4182], ["Si", 0.5, 0.3333, 0.4182], ["Si", 0.6667, 0.6667, 0.4182], ["Si", 0.8333, 0.0, 0.4182], ["Si", 0.6667, 0.1667, 0.4182], ["Si", 0.8333, 0.5, 0.4182], ["Si", 0.0, 0.8333, 0.4182], ["Si", 0.0, 0.3333, 0.4182], ["C", 1.0, 0.5, 0.4051], ["C", 0.1667, 0.8333, 0.4051], ["C", 0.0, 0.0, 0.4051], ["C", 0.1667, 0.3333, 0.4051], ["C", 0.3333, 0.6667, 0.4051], ["C", 0.3333, 0.1667, 0.4051], ["C", 0.5, 0.5, 0.4051], ["C", 0.6667, 0.8333, 0.4051], ["C", 0.5, 1.0, 0.4051], ["C", 0.6667, 0.3333, 0.4051], ["C", 0.8333, 0.6667, 0.4051], ["C", 0.8333, 0.1667, 0.4051], ["Si", 1.0, 0.5, 0.3652], ["Si", 0.1667, 0.8333, 0.3652], ["Si", 0.0, 0.0, 0.3652], ["Si", 0.1667, 0.3333, 0.3652], ["Si", 0.3333, 0.6667, 0.3652], ["Si", 0.3333, 0.1667, 0.3652], ["Si", 0.5, 0.5, 0.3652], ["Si", 0.6667, 0.8333, 0.3652], ["Si", 0.5, 1.0, 0.3652], ["Si", 0.6667, 0.3333, 0.3652], ["Si", 0.8333, 0.6667, 0.3652], ["Si", 0.8333, 0.1667, 0.3652], ["C", 0.1667, 0.6667, 0.3519], ["C", 0.3333, 0.0, 0.3519], ["C", 0.1667, 0.1667, 0.3519], ["C", 0.3333, 0.5, 0.3519], ["C", 0.5, 0.8333, 0.3519], ["C", 0.5, 0.3333, 0.3519], ["C", 0.6667, 0.6667, 0.3519], ["C", 0.8333, 0.0, 0.3519], ["C", 0.6667, 0.1667, 0.3519], ["C", 0.8333, 0.5, 0.3519], ["C", 0.0, 0.8333, 0.3519], ["C", 0.0, 0.3333, 0.3519], ["H", 0.1667, 0.6667, 0.3294], ["H", 0.3333, 0.0, 0.3294], ["H", 0.1667, 0.1667, 0.3294], ["H", 0.3333, 0.5, 0.3294], ["H", 0.5, 0.8333, 0.3294], ["H", 0.5, 0.3333, 0.3294], ["H", 0.6667, 0.6667, 0.3294], ["H", 0.8333, 0.0, 0.3294], ["H", 0.6667, 0.1667, 0.3294], ["H", 0.8333, 0.5, 0.3294], ["H", 0.0, 0.8333, 0.3294], ["H", 0.0, 0.3333, 0.3294], ["Si", 0.9989, 0.4962, 0.0008], ["Si", 0.1676, 0.8327, 0.9989], ["Si", 0.0045, 0.0039, 0.9997], ["Si", 0.1631, 0.3401, 0.9992], ["Si", 0.3396, 0.6732, 0.0], ["Si", 0.3293, 0.1657, 0.0017], ["Si", 0.496, 0.4969, 0.998], ["Si", 0.664, 0.8337, 0.9998], ["Si", 0.5034, 0.9981, 0.0011], ["Si", 0.6659, 0.3341, 0.0022], ["Si", 0.8292, 0.6588, 0.9999], ["Si", 0.8404, 0.1744, 0.9986], ["C", 0.1676, 0.6674, 0.0121], ["C", 0.3337, 0.9993, 0.0128], ["C", 0.1658, 0.1714, 0.0134], ["C", 0.3331, 0.5023, 0.0123], ["C", 0.5022, 0.8342, 0.0153], ["C", 0.4973, 0.3318, 0.0134], ["C", 0.6657, 0.666, 0.0119], ["C", 0.8349, 0.0017, 0.0112], ["C", 0.6692, 0.1678, 0.0126], ["C", 0.8342, 0.4994, 0.0145], ["C", 0.9988, 0.8317, 0.0113], ["C", 0.0002, 0.3341, 0.015], ["Si", 0.167, 0.6667, 0.0525], ["Si", 0.3334, 0.9994, 0.0529], ["Si", 0.1662, 0.1683, 0.053], ["Si", 0.3331, 0.5003, 0.0524], ["Si", 0.5003, 0.833, 0.0538], ["Si", 0.499, 0.3331, 0.0531], ["Si", 0.666, 0.6664, 0.0523], ["Si", 0.8337, 0.0006, 0.0522], ["Si", 0.6676, 0.1668, 0.0528], ["Si", 0.8338, 0.4999, 0.0535], ["Si", 0.9994, 0.8326, 0.0524], ["Si", 0.0, 0.3332, 0.0536], ["C", 0.1667, 0.5, 0.0662], ["C", 0.3333, 0.8333, 0.0662], ["C", 0.1667, 1.0, 0.0662], ["C", 0.3333, 0.3333, 0.0662], ["C", 0.5, 0.6667, 0.0662], ["C", 0.5, 0.1667, 0.0662], ["C", 0.6667, 0.5, 0.0662], ["C", 0.8333, 0.8333, 0.0662], ["C", 0.6667, 1.0, 0.0662], ["C", 0.8333, 0.3333, 0.0662], ["C", 0.0, 0.6667, 0.0662], ["C", 0.0, 0.1667, 0.0662], ["Si", 0.1667, 0.5, 0.1061], ["Si", 0.3333, 0.8333, 0.1061], ["Si", 0.1667, 1.0, 0.1061], ["Si", 0.3333, 0.3333, 0.1061], ["Si", 0.5, 0.6667, 0.1061], ["Si", 0.5, 0.1667, 0.1061], ["Si", 0.6667, 0.5, 0.1061], ["Si", 0.8333, 0.8333, 0.1061], ["Si", 0.6667, 1.0, 0.1061], ["Si", 0.8333, 0.3333, 0.1061], ["Si", 0.0, 0.6667, 0.1061], ["Si", 0.0, 0.1667, 0.1061], ["C", 0.1667, 0.6667, 0.1194], ["C", 0.3333, 0.0, 0.1194], ["C", 0.1667, 0.1667, 0.1194], ["C", 0.3333, 0.5, 0.1194], ["C", 0.5, 0.8333, 0.1194], ["C", 0.5, 0.3333, 0.1194], ["C", 0.6667, 0.6667, 0.1194], ["C", 0.8333, 0.0, 0.1194], ["C", 0.6667, 0.1667, 0.1194], ["C", 0.8333, 0.5, 0.1194], ["C", 0.0, 0.8333, 0.1194], ["C", 0.0, 0.3333, 0.1194], ["Si", 0.1667, 0.6667, 0.1592], ["Si", 0.3333, 0.0, 0.1592], ["Si", 0.1667, 0.1667, 0.1592], ["Si", 0.3333, 0.5, 0.1592], ["Si", 0.5, 0.8333, 0.1592], ["Si", 0.5, 0.3333, 0.1592], ["Si", 0.6667, 0.6667, 0.1592], ["Si", 0.8333, 0.0, 0.1592], ["Si", 0.6667, 0.1667, 0.1592], ["Si", 0.8333, 0.5, 0.1592], ["Si", 0.0, 0.8333, 0.1592], ["Si", 0.0, 0.3333, 0.1592], ["C", 1.0, 0.5, 0.1723], ["C", 0.1667, 0.8333, 0.1723], ["C", 0.0, 0.0, 0.1723], ["C", 0.1667, 0.3333, 0.1723], ["C", 0.3333, 0.6667, 0.1723], ["C", 0.3333, 0.1667, 0.1723], ["C", 0.5, 0.5, 0.1723], ["C", 0.6667, 0.8333, 0.1723], ["C", 0.5, 1.0, 0.1723], ["C", 0.6667, 0.3333, 0.1723], ["C", 0.8333, 0.6667, 0.1723], ["C", 0.8333, 0.1667, 0.1723], ["Si", 1.0, 0.5, 0.2122], ["Si", 0.1667, 0.8333, 0.2122], ["Si", 0.0, 0.0, 0.2122], ["Si", 0.1667, 0.3333, 0.2122], ["Si", 0.3333, 0.6667, 0.2122], ["Si", 0.3333, 0.1667, 0.2122], ["Si", 0.5, 0.5, 0.2122], ["Si", 0.6667, 0.8333, 0.2122], ["Si", 0.5, 1.0, 0.2122], ["Si", 0.6667, 0.3333, 0.2122], ["Si", 0.8333, 0.6667, 0.2122], ["Si", 0.8333, 0.1667, 0.2122], ["C", 0.1667, 0.6667, 0.2255], ["C", 0.3333, 0.0, 0.2255], ["C", 0.1667, 0.1667, 0.2255], ["C", 0.3333, 0.5, 0.2255], ["C", 0.5, 0.8333, 0.2255], ["C", 0.5, 0.3333, 0.2255], ["C", 0.6667, 0.6667, 0.2255], ["C", 0.8333, 0.0, 0.2255], ["C", 0.6667, 0.1667, 0.2255], ["C", 0.8333, 0.5, 0.2255], ["C", 0.0, 0.8333, 0.2255], ["C", 0.0, 0.3333, 0.2255], ["H", 0.1667, 0.6667, 0.248], ["H", 0.3333, 0.0, 0.248], ["H", 0.1667, 0.1667, 0.248], ["H", 0.3333, 0.5, 0.248], ["H", 0.5, 0.8333, 0.248], ["H", 0.5, 0.3333, 0.248], ["H", 0.6667, 0.6667, 0.248], ["H", 0.8333, 0.0, 0.248], ["H", 0.6667, 0.1667, 0.248], ["H", 0.8333, 0.5, 0.248], ["H", 0.0, 0.8333, 0.248], ["H", 0.0, 0.3333, 0.248], ["B", 0.5666, 0.6191, 0.7755], ["O", 0.1919, 0.2127, 0.8814], ["O", 0.6266, 0.6292, 0.6515], ["B", 0.4317, 0.8991, 0.9084], ["O", 0.1561, 0.4728, 0.8401], ["O", 0.3469, 0.0457, 0.7079], ["O", 0.0922, 0.1611, 0.7307], ["O", 0.5058, 0.978, 0.6111], ["O", 0.4774, 0.2452, 0.6536], ["Ca", 0.1865, 0.1948, 0.6447], ["O", 0.9642, 0.025, 0.9011], ["O", 0.8525, 0.1113, 0.7417], ["B", 0.5794, 0.2536, 0.6739], ["B", 0.7568, 0.7005, 0.666], ["B", 0.0124, 0.2104, 0.7432], ["B", 0.7402, 0.6822, 0.7384], ["O", 0.6129, 0.1128, 0.8467], ["O", 0.6245, 0.3082, 0.6118], ["O", 0.6702, 0.5857, 0.7613], ["B", 0.7672, 0.473, 0.8985], ["B", 0.9125, 0.9699, 0.6803], ["Ca", 0.7115, 0.0552, 0.6493], ["Ca", 0.1137, 0.9669, 0.7253], ["O", 0.6343, 0.7523, 0.7869], ["O", 0.2945, 0.4676, 0.8809], ["O", 0.6682, 0.3507, 0.9676], ["Ca", 0.0072, 0.8342, 0.6391], ["O", 0.1174, 0.9583, 0.7826], ["O", 0.9906, 0.4533, 0.6128], ["O", 0.4868, 0.483, 0.9645], ["O", 0.5408, 0.2772, 0.8262], ["O", 0.5096, 0.8472, 0.9258], ["O", 0.9966, 0.3021, 0.6518], ["B", 0.2041, 0.6847, 0.8991], ["O", 0.8785, 0.784, 0.7394], ["O", 0.1348, 0.3309, 0.6109], ["O", 0.5214, 0.5242, 0.6096], ["Ca", 0.3866, 0.547, 0.9315], ["O", 0.7963, 0.8482, 0.6691], ["B", 0.5781, 0.7515, 0.7148], ["O", 0.0718, 0.3411, 0.7556], ["O", 0.1941, 0.1152, 0.9246], ["O", 0.0202, 0.0152, 0.6135], ["O", 0.5131, 0.9774, 0.9674], ["O", 0.1389, 0.7021, 0.9225], ["O", 0.4428, 0.3912, 0.9015], ["O", 0.8496, 0.6531, 0.6701], ["B", 0.9896, 0.4434, 0.9037], ["O", 0.4768, 0.857, 0.6534], ["Ca", 0.8737, 0.774, 0.7891], ["B", 0.4412, 0.8465, 0.6262], ["B", 0.1182, 0.4085, 0.6683], ["O", 0.3886, 0.2475, 0.7371], ["Ca", 0.3911, 0.6201, 0.6614], ["O", 0.6965, 0.2454, 0.6663], ["O", 0.8769, 0.4491, 0.8911], ["O", 0.3343, 0.7789, 0.8891], ["B", 0.7937, 0.0227, 0.7189], ["O", 0.6209, 0.1445, 0.7973], ["O", 0.0348, 0.0211, 0.9649], ["O", 0.3726, 0.7083, 0.9657], ["Ca", 0.192, 0.41, 0.7981], ["B", 0.4676, 0.2717, 0.8508], ["O", 0.3966, 0.3458, 0.852], ["O", 0.165, 0.8255, 0.6129], ["B", 0.1047, 0.1146, 0.9014], ["O", 0.8676, 0.0597, 0.6934], ["Ca", 0.3938, 0.8755, 0.7247], ["B", 0.1684, 0.0927, 0.9525], ["Ca", 0.8945, 0.4696, 0.6582], ["B", 0.579, 0.5188, 0.8955], ["B", 0.2364, 0.9445, 0.7745], ["O", 0.3015, 0.1499, 0.9669], ["O", 0.6397, 0.8384, 0.9653], ["O", 0.2028, 0.2072, 0.7952], ["O", 0.7236, 0.4606, 0.9257], ["O", 0.3592, 0.7093, 0.613], ["O", 0.1669, 0.8358, 0.9641], ["Ca", 0.4353, 0.2956, 0.7834], ["B", 0.7404, 0.4826, 0.954], ["O", 0.6072, 0.6464, 0.905], ["O", 0.8627, 0.1901, 0.6112], ["O", 0.2167, 0.8538, 0.7538], ["O", 0.7906, 0.3374, 0.8258], ["O", 0.5536, 0.2783, 0.7008], ["Ca", 0.7526, 0.8816, 0.9197], ["B", 0.5381, 0.1028, 0.8703], ["O", 0.1269, 0.5363, 0.6728], ["O", 0.6562, 0.9023, 0.7204], ["O", 0.0008, 0.3657, 0.9239], ["O", 0.4367, 0.6887, 0.7085], ["B", 0.4989, 0.0427, 0.7826], ["O", 0.3599, 0.193, 0.6112], ["B", 0.324, 0.3459, 0.8785], ["O", 0.6586, 0.7922, 0.6114], ["B", 0.6478, 0.6511, 0.621], ["O", 0.0498, 0.0035, 0.6763], ["O", 0.7926, 0.6629, 0.6119], ["O", 0.4249, 0.5106, 0.7755], ["B", 0.6346, 0.2128, 0.8245], ["O", 0.4678, 0.1839, 0.8728], ["O", 0.8739, 0.2069, 0.9647], ["B", 0.1982, 0.4879, 0.8659], ["B", 0.839, 0.4719, 0.8215], ["Ca", 0.451, 0.2009, 0.9265], ["O", 0.9896, 0.47, 0.9669], ["Ca", 0.7288, 0.9953, 0.7852], ["B", 0.2173, 0.8279, 0.9384], ["O", 0.8123, 0.6189, 0.9654], ["O", 0.6833, 0.4964, 0.8802], ["O", 0.3685, 0.0407, 0.7877], ["O", 0.3388, 0.9383, 0.9261], ["B", 0.4932, 0.2514, 0.6251], ["B", 0.9969, 0.3468, 0.9553], ["B", 0.0903, 0.0724, 0.7924], ["O", 0.5363, 0.0267, 0.8932], ["B", 0.508, 0.8485, 0.9561], ["O", 0.9467, 0.0206, 0.796], ["B", 0.9977, 0.3203, 0.6214], ["B", 0.4258, 0.1875, 0.7157], ["O", 0.1397, 0.3545, 0.9647], ["Ca", 0.2888, 0.3916, 0.7275], ["O", 0.6439, 0.6694, 0.7169], ["O", 0.8869, 0.6013, 0.8154], ["O", 0.1247, 0.5442, 0.8875], ["O", 0.5177, 0.96, 0.7643], ["O", 0.226, 0.3788, 0.6755]]}, "definitions": "The barrier for holes is the channel's valence edge less the insulator's, and that for electrons is the insulator's conduction edge less the channel's. By our own rule, the glass's valence edge passes over one filled level for every 20 anions, which in oxides usually puts it 0.2 to 0.7 eV under the highest, and with nitrogen can put it further. Its conduction edge passes over up to as many empty levels that are spread over fewer than ten atoms.", "run_times": ["r²SCAN and HSE06 on the channel's crystal (8 atoms): 8 s on 16 vCPUs (Intel Xeon).", "melt, quench and vibrations of the glass with PET-MAD, 6 runs (127 atoms): 3,410 to 4,682 s each on 4 vCPUs (AMD EPYC).", "r²SCAN relaxation of the glass in the DFT code, 6 runs (127 atoms): 253 to 1,077 s each on 16 vCPUs (AMD EPYC, Intel Xeon).", "levels of the glass in the DFT code, once with HSE06 and twice with dielectric-dependent PBE0, 6 runs (127 atoms): 277 to 637 s each on 16 vCPUs (AMD EPYC, Intel Xeon).", "melt and quench of the insulator on the channel with PET-MAD, 10 runs (295 atoms): 788 to 1,996 s each on 16 vCPUs (AMD EPYC, Intel Xeon).", "r²SCAN relaxation of the stack in the DFT code, 10 runs (391 atoms): 202 to 588 s each on 16 vCPUs (AMD EPYC, Intel Xeon)."]}